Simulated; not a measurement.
{"formula": "Sr5(BO3)3F", "space_group": "Pnma", "property": "vacancy", "of": {"defect": "F vacancy", "charge": 0}, "method": {"name": "r²SCAN supercell, relaxed in a fixed cell", "program": "dft", "known_error": "In 25 pure metals the vacancy's energy was 0.3 eV from the measured one on average and up to 1.1 eV off, and five vacancies other than O's in compounds with a gap were 0.2 to 1.1 eV too low; no alloy or metallic compound was checked, and of magnetic compounds only two oxides, whose O vacancies were 0.3 and 0.9 eV too high."}, "notes": ["It is in a supercell of 144 atoms that repeats every 12.2 Å.", "In the compound the chemical potential of F is at most its element's, and wherever it is lower, the vacancy costs less by as much.", "Only the neutral defect was calculated, though in a crystal with a gap a charged one may cost less.", "The remaining notes are on the crystal's structure and ground state.", "The gap in r²SCAN is typically 20 to 30% too narrow, by our tests."], "values": {"formation_energy_with_its_atom_put_in_its_element_eV": 6.72, "the_same_with_no_atom_moved_eV": 6.73, "element_as": "F₂ molecules", "change_of_net_moment_muB": 1.0}, "structure": {"cell": {"a": 7.23, "b": 14.07, "c": 9.818}, "sites": [["Sr", "4c", 0.2111, 0.25, 0.0195], ["Sr", "8d", 0.0288, 0.6126, 0.2532], ["Sr", "8d", 0.2483, 0.6199, 0.8741], ["B", "4c", 0.2179, 0.25, 0.6107], ["B", "8d", 0.1994, 0.0387, 0.0615], ["O", "4c", 0.0563, 0.25, 0.5373], ["O", "4c", 0.2153, 0.25, 0.7518], ["O", "4c", 0.3853, 0.25, 0.5447], ["O", "8d", 0.092, 0.0899, 0.1518], ["O", "8d", 0.219, 0.0449, 0.6041], ["O", "8d", 0.2231, 0.0694, 0.9286], ["F", "4c", 0.3656, 0.25, 0.2358]], "relaxed_in": "r²SCAN", "starting_structure": "a measured one from the Crystallography Open Database"}, "ground_state": {"method": "r²SCAN", "program": "dft", "energy_above_hull_meV_per_atom": 3, "magnetic_order": "none"}, "notes_on_the_results": {"notes": ["Relaxing moves the nearest atoms: 3 Sr by 0.02 Å outwards.", "The crystal's gap in r²SCAN is 4.88 eV, and the vacancy leaves 1.0 electrons in it, about 3.4 eV above the valence band.", "A learned potential (PET-OMat) gave DFT its first guess, and found no other low minimum by pushing the atoms around this vacancy."]}, "run_times": {"this_property": ["Choice of a supercell: 2 s on 16 vCPUs (AMD EPYC).", "The learned potential PET-OMat, relaxations of a supercell with a vacancy (143 atoms, 1 defect position): 2.5 min on 16 vCPUs (AMD EPYC).", "r²SCAN relaxation in a fixed cell, 3 runs (4 k-points): from 52 s (144 atoms, 5 steps) to 99 s (143 atoms, 6 steps) on 16 vCPUs (Intel Xeon), summing to 4.0 min.", "r²SCAN single point, 5 runs: from 18 s (72 atoms, 16 k-points) to 2.1 min (143 atoms, 8 k-points, spin-polarised) on 16 vCPUs, summing to 5.5 min.", "r²SCAN single point (72 atoms, 8 k-points): 26 s on 4 vCPUs (Intel Xeon).", "Together these used 3.3 vCPU-hours.", "Its runs, timed or not, include those on the perfect crystal, but not any shared ones behind its element's energy."]}}